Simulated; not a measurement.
{"formula": "C13H7ClN2O2", "space_group": "P-1", "property": "refractive index and optical absorption", "method": {"name": "r²SCAN+rVV10 by independent particles, moved to HSE06's gap, without excitons, local fields, phonons or spin–orbit coupling", "program": "dft", "known_error": "In our tests on three crystals of molecules or rare-gas atoms the refractive index was 6 to 9% too high, partly because their relaxed cells are denser than the measured ones."}, "notes": ["Local fields, which are strong in a molecule or a molecular ion, would lower the index most along its bonds, and can halve the birefringence, though they hardly changed a carbonate's.", "The onsets rest on HSE06's gap, which is too narrow in such crystals, and leave out excitons, which lower a real edge and so take back much of that error, or reverse it. In our two tests, that gap lay 0.3 and 0.4 eV above the measured edge of absorption.", "Coordinates of k are in the reciprocal axes of the conventional cell.", "The remaining notes are on the crystal's structure and ground state.", "In a crystal of molecules, the gap in r²SCAN+rVV10 was typically 35 to 45% narrower than by G₀W₀ in our tests."], "structure": {"cell": {"a": 7.135, "b": 7.916, "c": 10.106, "alpha": 101.6, "beta": 98.23, "gamma": 107.25}, "sites": [["C", "2i", 0.1224, 0.2971, 0.475], ["C", "2i", 0.2331, 0.8665, 0.9127], ["C", "2i", 0.2381, 0.0238, 0.0067], ["C", "2i", 0.2353, 0.7101, 0.9556], ["C", "2i", 0.2425, 0.375, 0.6073], ["C", "2i", 0.2447, 0.0304, 0.1466], ["C", "2i", 0.2449, 0.7186, 0.0942], ["C", "2i", 0.2468, 0.5645, 0.4141], ["C", "2i", 0.2501, 0.8757, 0.1882], ["C", "2i", 0.2489, 0.5769, 0.1684], ["C", "2i", 0.2566, 0.84, 0.3263], ["C", "2i", 0.3671, 0.5566, 0.6437], ["C", "2i", 0.3706, 0.6545, 0.5445], ["H", "2i", 0.0231, 0.1559, 0.4457], ["H", "2i", 0.2231, 0.8637, 0.8042], ["H", "2i", 0.2338, 0.1438, 0.9722], ["H", "2i", 0.2268, 0.5852, 0.8835], ["H", "2i", 0.2404, 0.1511, 0.2173], ["H", "2i", 0.464, 0.6174, 0.7456], ["H", "2i", 0.47, 0.7944, 0.5655], ["O", "2i", 0.2664, 0.9422, 0.4357], ["O", "2i", 0.2578, 0.4265, 0.125], ["N", "2i", 0.1236, 0.392, 0.3801], ["N", "2i", 0.2481, 0.6558, 0.3076], ["Cl", "2i", 0.2384, 0.2446, 0.7264]], "relaxed_in": "r²SCAN+rVV10", "starting_structure": "a measured one from the Crystallography Open Database"}, "values": {"refractive_index_at_long_wavelengths": 1.87, "electronic_permittivity": 3.5, "refractive_index_at_589_nm": 1.94, "refractive_index_at_589_nm_by_polarisation": {"at 11° from a": 1.59, "at 47° from b": 1.99, "at 34° from c": 2.19}, "birefringence_at_long_wavelengths": 0.513, "birefringence_at_589_nm": 0.597, "abbe_number": 16, "onset_of_direct_absorption_at_1_per_μm_eV": 3.62, "onset_above_band_gap_eV": 0.16, "onset_of_direct_absorption_at_10_per_μm_eV": 4.21, "direct_absorption_at_589_nm_per_μm": 0, "efficiency_of_an_ideal_solar_cell_0.5_μm_thick_by_direct_absorption_percent": 0.9}, "ground_state": {"method": "r²SCAN+rVV10", "program": "dft", "energy_above_hull_meV_per_atom": 290, "magnetic_order": "none"}, "notes_on_the_results": {"notes": ["Every transition is moved up by 0.79 eV, which makes the least direct gap 3.46 eV, as in HSE06. That is also its band gap.", "The transition across r²SCAN+rVV10's least direct gap, at the zone-boundary point k = (0, 0.5, −0.5), is weak: its Kane energy 2|p|²/m is 0.09 eV, as a mean over polarisations. The first transition at that point whose mean Kane energy is 1 eV or more lies 1.04 eV higher.", "Some polarisation reaches 1 per μm at 3.47 eV, and at 4.25 eV all of them do, a spread of 0.78 eV. The first polarisation lies at 46° from c and the last nearly perpendicular to the bc plane, 79° apart. In between, the strongest absorption falls back to 1.3 per μm, at 3.81 eV.", "Up to 10 eV, the mean ε₂, smoothed by 0.1 eV, has peaks of 6.3 at 4.8 eV, 3.4 at 5.6 eV, 2.4 at 6.9 eV and 1.5 at 8.7 eV.", "The remaining notes are on the crystal's structure and ground state.", "Its volume ends 7% smaller than in the measured structure from which it began. The calculation leaves out thermal and zero-point expansion."]}, "run_times": {"this_property": ["HSE06 single point with band energies (50 atoms, 24 k-points, bands at 5 k-points): 26 s on 32 vCPUs (AMD EPYC).", "r²SCAN+rVV10 single point with independent-particle optics (50 atoms, 48 k-points, 212 bands, k·p interpolation between the k-points): 72 s on 16 vCPUs (AMD EPYC).", "r²SCAN+rVV10 single point with independent-particle optics (50 atoms, 48 k-points, 1 k-point for the optics, 71 empty bands): 35 s on 16 vCPUs (AMD EPYC).", "Together these used 42 vCPU-minutes."]}}